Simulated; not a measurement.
{"formula": "CdGe5Br12", "space_group": "C2/m", "property": "refractive index and optical absorption", "method": {"name": "r²SCAN+rVV10 by independent particles, moved to HSE06's gap, without excitons, local fields, phonons or spin–orbit coupling", "program": "dft", "known_error": "In our tests on 54 crystals with direct gaps over 1.2 eV, it missed the refractive index measured below the gap by 3% on average, while Abbe numbers were about a quarter too high, and absorption near the edge was often only half the measured."}, "notes": ["Local fields would lower the index and the absorption most for light polarised perpendicular to its layers. In our tests on four layered semiconductors, that index less the one within the layers was 0.2 to 0.6 too high, so a large birefringence may be half the real one, and a small one many times too small or of the wrong sign.", "The onsets share the error of HSE06's gap. In our tests on 31 oxides and halides of Zn, Cd, Ga, In, Ge, Sn or Sb, HSE06's gap was nearly always narrower than the measured one, by 0.55 eV on average.", "The remaining notes are on the crystal's structure and ground state.", "The gap of a halide in r²SCAN+rVV10 is typically 25 to 35% too narrow, by our tests."], "structure": {"cell": {"a": 6.911, "b": 11.971, "c": 12.858, "beta": 100.33}, "sites": [["Cd", "2a", 0, 0, 0], ["Ge", "2d", 0, 0.5, 0.5], ["Ge", "4g", 0, 0.3333, 0], ["Ge", "4h", 0, 0.1667, 0.5], ["Br", "4i", 0.1241, 0, 0.3726], ["Br", "4i", 0.288, 0, 0.8737], ["Br", "8j", 0.2072, 0.165, 0.1263], ["Br", "8j", 0.1241, 0.3333, 0.3725]], "relaxed_in": "r²SCAN+rVV10", "starting_structure": "a calculated one from the Alexandria database"}, "values": {"refractive_index_at_long_wavelengths": 2.37, "electronic_permittivity": 5.6, "refractive_index_at_589_nm": 2.51, "refractive_index_at_589_nm_by_polarisation": {"perpendicular to the ab plane": 2.44, "along b": 2.55, "along a": 2.55}, "birefringence_at_long_wavelengths": 0.083, "birefringence_at_589_nm": 0.103, "abbe_number": 12, "onset_of_direct_absorption_at_1_per_μm_eV": 3.39, "onset_above_band_gap_eV": 0.34, "onset_of_direct_absorption_at_10_per_μm_eV": 3.79, "direct_absorption_at_589_nm_per_μm": 0, "efficiency_of_an_ideal_solar_cell_0.5_μm_thick_by_direct_absorption_percent": 2.4}, "ground_state": {"method": "r²SCAN+rVV10", "program": "dft", "energy_above_hull_meV_per_atom": 15, "magnetic_order": "none"}, "notes_on_the_results": {"notes": ["Every transition is moved up by 0.51 eV, which makes the least direct gap 3.05 eV, as in HSE06. That is also its band gap, to within 0.02 eV. The calculated cell is nearly 3 copies of a smaller one, whose bands it folds together, so the least direct gap here may be an indirect gap of that smaller cell.", "The transition across r²SCAN+rVV10's least direct gap, at Γ in this cell's folded zone, is weak: its Kane energy 2|p|²/m is 0.50 eV, as a mean over polarisations. The first transition at that point whose mean Kane energy is 1 eV or more lies 1.10 eV higher.", "Direct absorption that is under 1 per μm, but can still matter in a thick piece, begins at the least direct gap of 3.05 eV.", "Some polarisation reaches 1 per μm at 3.09 eV, and at 3.59 eV all of them do, a spread of 0.50 eV. The first polarisation lies perpendicular to the ab plane and the last along a, 90° apart.", "Up to 10 eV, the mean ε₂, smoothed by 0.1 eV, has peaks of 12 at 5.7 eV and 3.5 at 8.9 eV.", "Sunlight (AM1.5G) offers 1.6 mA/cm² above the band gap of 3.04 eV, of which a film 500 nm thick on a mirror, with no reflection at its front, absorbs 1.0. With only the radiative loss of a perfect absorber with that gap, a film's efficiency would be 2.4%."]}, "run_times": {"this_property": ["HSE06 single point with band energies (18 atoms, 24 k-points, bands at 4 k-points): 38 s on 32 vCPUs (Intel Xeon).", "r²SCAN+rVV10 single point with independent-particle optics (18 atoms, 40 k-points, 20-point k-mesh for the optics, 180 bands, k·p interpolation between the k-points): 61 s on 16 vCPUs (Intel Xeon).", "r²SCAN+rVV10 single point with independent-particle optics (18 atoms, 40 k-points, 1 k-point for the optics, 39 empty bands): 24 s on 16 vCPUs (Intel Xeon).", "Together these used 43 vCPU-minutes."]}}